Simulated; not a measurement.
{"fragment": "Al(hfac)I2", "formula": "AlC5HO2F6I2", "abbreviations": {"hfac": "hexafluoroacetylacetonate, C5HO2F6"}, "face": "η₂-CuAl(001)", "about": "Part of a network of reactions for the thermal atomic layer deposition of CuAl on itself. The slab was cut from the crystal at rev-vdW-DF2's lattice (a = 12.064, b = 4.085, c = 6.914 Å), and is 11.3 Å thick, with its lowest 70% of atoms held and Al and Cu outermost. That cell is monoclinic, with β = 124.9°. In rev-vdW-DF2 it had the lowest surface energy of 43 endings of 6 low-index faces that aren't polar, each in its smallest cell, at chemical potentials midway between those of the film's equilibria with its two neighbouring solids. In rev-vdW-DF2's tests of this slab with Cl, CO and an adatom, a finer k-mesh than the energies' moved an energy of adsorption by up to 0.02 eV (1.6%), a wider cell (where the site was the same) by 0.01 eV (1.1%), and more held layers by 0.05 eV (3.6%), where the percentages are of those energies' mean size. The film is taken to be this form of the crystal, though it may grow in another, or be amorphous.", "method": "Plane-wave PAW DFT. rev-vdW-DF2 made the structures and vibrations, from starts that learned potentials proposed, and r²SCAN+rVV10, optB88-vdW and RPBE are single points on those structures. optB88-vdW is close kin to rev-vdW-DF2, so their agreement shows little, and RPBE has no dispersion, so it binds large fragments too weakly. A star marks what is adsorbed. Each fragment is alone in its cell on a clean face, where a film that grows is crowded and rough. Energies are electronic, with no zero-point energy unless they say so. The slab is Al72Cu66, with its lowest 96 atoms held, in a cell of 1.48 nm² by 30 Å, with a dipole correction. Its k-mesh is 2×2 shifted for structures and 3×3 shifted for energies, which are extrapolated from a Gaussian smearing of 0.2 eV. Each energy had a search for lower electronic states. rev-vdW-DF2's also tested for a magnet, and the other methods have spin only where it found one. Free molecules and solids were relaxed in rev-vdW-DF2 too, in cells and meshes of their own, and each method has one cutoff for them and the slab. Atoms count as bonded within 1.22 times the sum of their covalent radii plus 0.1 Å, and hollows of different stacking aren't told apart. Wavenumbers are with the slab held still, so by the reduced mass the stretch of a bond to one of its atoms is too low, by up to about half where that atom is much the lighter.", "search": "The learned potential PET-MAD relaxed 112 starts, which were made by docking it at random sites. It then tried 96 changes to the lowest. Another learned potential relaxed 144 more starts. DFT relaxed 4 of the proposed structures.", "known_errors": ["Against 9 binding energies of H, O and small molecules on Ru, Rh and Ir, derived from measurements, the mean absolute error was 0.33 eV (29% of the mean size) in rev-vdW-DF2, 0.49 (43%) in r²SCAN+rVV10, 0.33 (29%) in optB88-vdW and 0.29 (25%) in RPBE. In rev-vdW-DF2, all of them were too strong. RPBE's error is mostly that of NH₃ and two alkanes, which it binds too weakly or not at all. In rev-vdW-DF2, 7 differences between them of over 0.2 eV (0.61 on average) were 25% off, and 100% had the right sign. So rev-vdW-DF2 missed our pass mark (0.2 eV and 25%, with differences under 50% off and 85% right in sign). Trends between faces are barely tested. No measured case had a halogen, a precursor or a large ligand, or was on Mo or a compound.", "In all 26 whole reactions that were checked against tabulated enthalpies (of metal halides, carbonyls and RuO₄), all four methods put the way from the gaseous precursor to the film too far uphill, by a mean 1.6 to 1.9 eV a molecule (47% to 57% of the mean size). Their spread doesn't show this error, and how it's shared among the steps is unknown.", "A random 75 early fragments were searched again, about three times as hard and from another seed. In rev-vdW-DF2 that found a state over 0.1 eV lower (3% of a mean formation energy) in 6 of them, by at most 0.8 eV. The larger ones among them had had about 50 to 65 starts on PET-MAD, where later ones have 112."], "first_starts_that_became_something_else_on_PET-MAD": {"Al(hfac)I* + I*": 57, "Al(CF2C(O)CHC(CF3)O)I* + F* + I*": 18, "Al(CF2C(O)CHC(CF3)O)I2* + F*": 6, "Al(cyclo[C(CF3)(O)C(CF3)(O)CH])I2*": 1, "others": 4}, "adsorption_energy_eV": {"reaction": "Al(hfac)I2(g) → Al(hfac)I2*", "rev-vdW-DF2": -2.95, "r²SCAN+rVV10": -3.18, "optB88-vdW": -3.23, "RPBE": -0.79, "range": "2.44 eV, 96% of their mean size (0.28 eV without RPBE)", "signs": "agree"}, "formation_energy_eV": {"reaction": "Al(solid) + 2 HI(g) + 2 H2O(g) + 5 CH4(g) + 6 HF(g) → Al(hfac)I2* + 15.5 H2(g)", "rev-vdW-DF2": 3.16, "r²SCAN+rVV10": 3.49, "optB88-vdW": 2.35, "RPBE": 7.18, "range": "4.83 eV, 119% of their mean size (1.14 eV without RPBE)", "signs": "agree"}, "desorption": {"about": "Whole, by detailed balance with an ideal gas, assuming that every collision sticks with no barrier, on 15 sites a nm². It may react sooner. The adsorbate's atoms vibrate harmonically on a rigid slab, with imaginary modes and those under 50 cm⁻¹ raised to that, which understates the entropy of what is loosely bound.", "°C": [200, 300, 400], "rev-vdW-DF2_zero_point_change_on_adsorbing_eV": -0.05, "free_energy_of_adsorption_at_10_Pa_eV": {"rev-vdW-DF2": [-1.44, -1.13, -0.81], "r²SCAN+rVV10": [-1.68, -1.36, -1.05], "optB88-vdW": [-1.72, -1.41, -1.1], "RPBE": [0.71, 1.03, 1.34]}, "log10_rate_constant_per_s": {"rev-vdW-DF2": [-11.8, -6.4, -2.6], "r²SCAN+rVV10": [-14.3, -8.5, -4.4], "optB88-vdW": [-14.8, -8.9, -4.7], "RPBE": [11.1, 12.5, 13.5], "range": [25.9, 21.4, 18.2], "range_without_RPBE": [3.0, 2.5, 2.1]}}, "in_rev-vdW-DF2": {"bonded": "I to 1 Al; O to 1 Al (×2); C to 1 Al", "bonds_to_the_slab_Å": {"I3–Al(s)": [2.82], "O4–Al(s)": [1.96], "C5–Al(s)": [2.22], "O9–Al(s)": [2.0]}, "own_bonds_Å": {"Al1–I2": 2.49, "Al1–I3": 2.6, "Al1–O4": 1.85, "O4–C5": 1.48, "C5–C6": 1.46, "C6–C8": 1.36, "Al1–O9": 1.84, "C8–O9": 1.41, "C8–C10": 1.51, "C10–F11": 1.37, "C10–F12": 1.35, "C10–F13": 1.35, "C5–C14": 1.52, "C14–F15": 1.36, "C14–F16": 1.37, "C14–F17": 1.35}, "bader_charge_e": -1.84, "bader_charges_e": {"Al1": 2.3, "I2": -0.67, "I3": -0.72, "O4": -1.41, "C5": 0.0, "C6": -0.04, "C8": 0.4, "O9": -1.41, "C10": 1.73, "F11": -0.65, "F12": -0.63, "F13": -0.62, "C14": 1.71, "F15": -0.64, "F16": -0.66, "F17": -0.63}, "work_function_eV": {"clean": 4.1, "with_it": 4.52}, "largest_move_of_a_slab_atom_Å": 0.41, "wavenumbers_cm-1": "19 27 33 38 46 52 61 67 76 88 94 106 108 143 165 182 220 267 280 297 324 337 347 369 414 438 461 500 539 548 575 594 613 630 676 727 740 802 850 905 984 1035 1046 1075 1094 1136 1168 1254 1279 1574 3098", "poses_and_their_eV_above_it_on_the_structures_mesh": [["I to 1 Al; O to 1 Al (×2); C to 1 Al", 0.0], ["I to 1 Al; O to 1 Al (×2); C to 1 Cu; C to 1 Al", 0.0], ["I to 1 Al; O to 1 Al (×2); C to 1 Al; C to 1 Cu", 0.17]], "structure_Å": "Al1 0.00 0.00 2.94; I2 -0.18 0.30 5.41; I3 -0.25 -2.59 2.77; O4 -0.78 1.34 1.93; C5 -0.10 2.65 2.10; C6 1.25 2.53 2.65; H7 1.65 3.44 3.11; C8 2.09 1.47 2.54; O9 1.64 0.20 2.13; C10 3.42 1.46 3.26; F11 4.40 0.79 2.57; F12 3.87 2.71 3.49; F13 3.33 0.82 4.45; C14 -0.98 3.58 2.92; F15 -0.37 4.80 3.03; F16 -2.20 3.78 2.35; F17 -1.23 3.16 4.18; Al(s) -0.37 -3.02 -0.02; Al(s) -1.55 0.93 0.17; Al(s) 0.47 3.62 0.19; Al(s) 1.94 -0.10 0.18"}, "run_times": ["a search for a fragment's poses with the learned potential PET-MAD (155 atoms): 2,437 s on 16 vCPUs (Intel Xeon).", "relaxations with a learned potential, and not DFT (155 atoms): 30 s on one shared H100.", "rev-vdW-DF2 relaxation of a slab, 5 runs (138 to 155 atoms): 83 to 304 s each on 16 vCPUs (AMD EPYC, Intel Xeon).", "rev-vdW-DF2 single point on a slab, with a search for lower electronic states, 2 runs (138 atoms): 58 to 892 s each on 16 vCPUs (AMD EPYC, Intel Xeon).", "r²SCAN+rVV10 single point on a slab, with a search for lower electronic states, 2 runs (138 to 155 atoms): 311 to 759 s each on 16 vCPUs (AMD EPYC, Intel Xeon).", "optB88-vdW single point on a slab, with a search for lower electronic states, 2 runs (138 to 155 atoms): 155 to 238 s each on 16 vCPUs (AMD EPYC, Intel Xeon).", "RPBE single point on a slab, with a search for lower electronic states, 2 runs (138 to 155 atoms): 121 to 166 s each on 16 vCPUs (AMD EPYC, Intel Xeon).", "a run of the DFT code that needed more memory, 2 runs (155 atoms): 837 to 1,457 s each on 16 vCPUs (AMD EPYC, Intel Xeon).", "rev-vdW-DF2 single point on a slab, with a search for lower electronic states, 2 runs (155 atoms): 296 to 1,041 s each on 32 vCPUs (AMD EPYC, Intel Xeon).", "rev-vdW-DF2 force constants of an adsorbate by finite differences in the DFT code, 3 runs (155 atoms): 1,356 to 4,052 s each on 16 vCPUs (AMD EPYC, Intel Xeon)."]}